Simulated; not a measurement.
{"formula": "InSiSe3", "space_group": "C2/m", "property": "point defect", "of": {"defect": "interstitial H"}, "method": {"name": "HSE06 supercell at one k-point, with the atoms held where r²SCAN+rVV10 left them after a search in PBEsol, and corrected for its size", "program": "VASP 6.6.1, with our DFT code for the band gap and the permittivities, our DFT code for the step to the valence-band top, and pydefect 0.10.1 for the correction", "known_error": "Hydrogen's levels were 0.09 eV from measured ones on average in eight semiconductors. Any check of this hybrid's levels against measurement, here or in the notes, used r²SCAN's step from the supercell's highest filled level to the valence-band top. None was repeated with the hybrid's own step, which is used here. That step is calculated in our DFT code, and is taken to be the same in VASP."}, "notes": ["Charges from +1 to −1 were calculated, in a supercell of 50 atoms whose images lie 10.4 Å apart. There, at one mean-value k-point, away from Γ, VASP relaxed 14 defect structures with PBEsol, and then, with r²SCAN+rVV10, the best at each charge that the defect held. A relaxation stops, often at its first step in the second functional, once it is predicted to gain under 4 meV more in the first or 8 meV in the second, and that gain is counted. One that runs out of steps may have up to 50 meV left. The size correction (after Kumagai and Oba) uses a static permittivity of 8.6 to 19.3 by axis.", "Only its likeliest places were calculated, so a lower one may have been missed. Only the nearest neighbours are listed, so longer bonds may be left out."], "caution": "The crystal's structure or ground state is in some doubt; see the notes after the results.", "values": {"host_band_gap_eV": 1.25, "stable_charges": [1, -1], "transition_levels": [{"charges": "+1/-1", "above_valence_band_eV": 0.7, "below_conduction_band_eV": 0.55}]}, "structure": {"cell": {"a": 13.063, "b": 3.724, "c": 10.424, "beta": 91.78}, "sites": [["In", "4i", 0.0912, 0, 0.4362], ["Si", "4i", 0.403, 0, 0.2054], ["Se", "4i", 0.1432, 0, 0.9197], ["Se", "4i", 0.3118, 0, 0.3888], ["Se", "4i", 0.4239, 0, 0.7574]], "relaxed_in": "r²SCAN+rVV10", "starting_structure": "a calculated one from the Alexandria database"}, "ground_state": {"method": "r²SCAN+rVV10", "program": "our DFT code", "energy_above_hull_meV_per_atom": 112, "magnetic_order": "none"}, "notes_on_the_results": {"notes": ["VASP then ran HSE06 on three of the defect's structures and on the perfect cell, with the atoms held. Those are the states that were stable in r²SCAN or might become so, and the hybrid hasn't tested any other charge. The valence-band top is the perfect cell's highest level, moved by HSE06's own step from its k-point to the true top, and the gap of 1.3 eV is HSE06's by our DFT code. The step from the perfect cell's highest filled level to the valence-band top is 0.39 eV, by two HSE06 runs in our DFT code on r²SCAN+rVV10's structures: the perfect supercell at its one k-point, and the crystal's own cell on a k-mesh. Having only one k-point shifts that level, usually downwards through the exact exchange, and counting the step from it cancels that error.", "As the Fermi level rises through the gap, the defect's charge goes from +1 to −1. (+1/−1) lies 0.70 eV above the valence-band top and 0.55 eV below the conduction-band bottom. It takes more than one electron at once (negative U), and there the charge 0 lies 0.22 eV higher.", "Counting from the valence-band top, the study from r²SCAN+rVV10's energies, in the same gap, has (+1/−1) at 0.65 eV.", "At a charge of +1, it has 1 Se at 1.57 Å. At a charge of −1, it has 1 Si at 1.47 Å.", "The remaining notes are on the crystal's structure and ground state.", "The crystal lies 112 meV per atom above another structure of this formula, one built by analogy with a form of InSiTe₃, in space group P-31m.", "At its size, the gap in r²SCAN+rVV10 is typically 20 to 40% too narrow, by our tests, and can be under half the real one."]}, "run_times": {"this_property": ["Our DFT code, r²SCAN single point, 2 runs (10 atoms): 14 s (40 k-points) and 23 s (160 k-points) on 4 vCPUs (AMD EPYC).", "Our DFT code, r²SCAN single point with band energies (10 atoms, 40 k-points, bands at 100 k-points): 13 s on 16 vCPUs (AMD EPYC).", "Our DFT code, r²SCAN single point with band energies, 2 runs (10 atoms, 40 k-points): 21 s (bands at 54 k-points) and 25 s (bands at 50 k-points) on 4 vCPUs (AMD EPYC).", "Our DFT code, HSE06 single point with band energies (10 atoms, 80 k-points, bands at 4 k-points): 3.2 min on 16 vCPUs (AMD EPYC).", "Our DFT code, r²SCAN single point with band energies (10 atoms, 96 k-points, bands at 4 k-points): 28 s on 4 vCPUs (Intel Xeon).", "Our DFT code, r²SCAN DFPT Γ-point phonons, permittivity and Born charges with their ground state (10 atoms, 96 k-points, further k-points of its own for the field's response): 44 s on 16 vCPUs (AMD EPYC).", "pydefect, finite-size charge corrections, 16 runs: 2 s each on 4 vCPUs (AMD EPYC), summing to 32 s.", "Our DFT code, HSE06 single point of the perfect supercell for the step to the valence-band top (50 atoms, 1 k-point): 13 s on 16 vCPUs (Intel Xeon).", "Our DFT code, HSE06 single point with band edges for the step to the valence-band top (10 atoms, 84 k-points): 24 s on 16 vCPUs (Intel Xeon).", "Its runs, timed or not, include those on the perfect crystal, and the semilocal search for the defect's structures."]}}